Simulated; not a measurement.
{"formula": "Mg3Al2Si3O12", "space_group": "Ia-3d", "property": "relaxed structure and ground state", "method": {"name": "RPBE", "program": "dft", "in_general": "The crystal is relaxed with density functional theory in a plane-wave PAW code, using RPBE, a GGA functional, with spin. DFT starts from a learned potential's guess (PET-MAD or PET-OMat) where that lies near the starting structure, and from the starting structure too where the guess goes far. A few collinear magnetic orders are tried wherever a moment survives, and the relaxation keeps the starting symmetry unless such an order lowers it. All this is at 0 K, for perfectly ordered crystals, without zero-point energy, spin–orbit coupling, a Hubbard U or long-range dispersion forces."}, "values": {"volume_Å3_per_atom": 9.94, "density_g_per_cm3": 3.37, "formation_energy_eV_per_atom": -2.635, "band_gap_eV": 4.87, "least_direct_gap_eV": 4.89, "magnetic_order": "none"}, "structure": {"cell": {"a": 11.674}, "sites": [["Mg", "24c", 0.125, 0, 0.25], ["Al", "16a", 0, 0, 0], ["Si", "24d", 0.375, 0, 0.25], ["O", "96h", 0.0327, 0.5493, 0.3464]], "relaxed_in": "RPBE", "starting_structure": "a measured one from the Crystallography Open Database", "before_relaxation": {"space_group": "Ia-3d", "cell": {"a": 11.454}, "sites": [["Mg", "24c", 0.125, 0, 0.25], ["Al", "16a", 0, 0, 0], ["Si", "24d", 0.375, 0, 0.25], ["O", "96h", 0.0329, 0.5503, 0.3467]]}}, "measured": ["Measured at 300 K: a = 11.454 Å (Pavese et al., American Mineralogist 80, 457, 1995; COD 9001685). The relaxed volume is 5.9% larger. In the measured cell, the relaxed fractional coordinates put every atom within 0.02 Å of its measured place."], "notes_on_the_results": {"notes": ["Relaxed Mg₃Al₂Si₃O₁₂: space group Ia-3d, 80 atoms in the primitive cell, 9.94 Å³ per atom, 3.37 g/cm³", "Neighbours: Mg has 8 O (4 at 2.23 and 4 at 2.40 Å). Al has 6 O at 1.92 Å [AlO₆ octahedron]. Si has 4 O at 1.66 Å [SiO₄ tetrahedron, angles 99 to 115°]. O has 1 Si at 1.66 Å, 1 Al at 1.92 Å (Si–O–Al 131°) and 2 Mg at 2.23 and 2.40 Å. The shortest Mg–Si distance is 2.92 Å, Mg–Al 3.26 Å, Al–Si 3.26 Å, Mg–Mg 3.57 Å and Si–Si 3.57 Å.", "Formation energy: −2.635 eV per atom, from hcp Mg (space group P6_3/mmc), fcc Al (space group Fm-3m), Si (space group Fd-3m) and O₂ molecules.", "Magnetism: no moments survive from a start with parallel spins.", "Band gap (RPBE): 4.87 eV, indirect, from H to Γ. The least direct gap is 4.89 eV, at Γ."]}, "run_times": {"this_calculation": ["The learned potential PET-MAD, first guess at the structure, which DFT may not use (80 atoms): 13 s on 4 vCPUs (Intel Xeon).", "RPBE single point, 2 runs (80 atoms): 9 s (3×3×3 k-mesh, spin-polarised) and 12 s (4×4×4 k-mesh) on 16 vCPUs (AMD EPYC).", "RPBE relaxation (80 atoms, 3×3×3 k-mesh, 7 steps): 11 s on 16 vCPUs (AMD EPYC).", "RPBE single point with band energies, 3 runs (80 atoms, 3×3×3 k-mesh): from 9 s (bands at 8 k-points) to 18 s (bands at 4 k-points) on 16 vCPUs, summing to 39 s.", "Together these used 20 vCPU-minutes."]}}